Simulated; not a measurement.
{"material": "amorphous SiO₂/largely crystalline HfO₂ with an oxide layer of 50% Dy and 50% In, at 3.6×10¹⁴ cations/cm²", "family": "thinner and thicker dipole layers between amorphous silica and largely crystalline hafnia", "design": {"dopant": "Dy", "codopant": "In", "share": 50, "cations": 4}, "added_cations_1e14_per_cm2": {"Dy": 1.81, "In": 1.81}, "method": "Learned potentials made this structure. NEP89 quenched the two films, and PET-MAD relaxed them, and then, with every mass set to 25 u, melted the middle of the stack at 5000 K, held it at 3200 K for 4.5 ps, cooled it to 1400 K in 9 ps and then to 100 K, and relaxed it. r²SCAN in our DFT code at 500 eV (PAW, Γ point, dipole correction) then relaxed it for up to 12 steps, towards 0.12 eV/Å. Atoms tagged 0 stayed where the potentials put them, and those tagged 2 moved as one body. The undoped stacks' and crystalline oxides' values were calculated beforehand in our DFT code, with the same PAW files. A threshold shift is the vacuum step of a blank, which is the same stack with a layer of HfO₂, less this stack's. The learned potential is poor for open 4f shells, so it melted Y in place of Dy, and only the DFT relaxation tells the two apart. There Dy is trivalent, with its 4f electrons held in the core, so their levels are left out of the gap. The blank's layer has as many cations as this one. What HSE06 adds to the blank is taken from a blank with eight. No cell was tested for whether bonds still join the silica to the hafnia.", "check_against_measurements": {"summary": "At these doses this method failed its check, on La, Al and Y. With 4 cations their shifts from the blank were 0.165 V off (root mean square), where predicting no shift gives 0.166, and with 12 they were 0.37 V off, against 0.29. From the stack with no layer, which wasn't the check's zero, they were 0.05 and 0.20 V off. At both doses the three came out in the measured order, and differences between them were 0.04 and 0.31 V off, against 0.26 and 0.47 for predicting none. The measured values were interpolated or scaled from other doses. The other elements, and the gap, thickness and energy, are unchecked.", "properties": {}}, "limits": "There is no silicon channel, gate metal or fixed charge, and the layer was put at the interface by hand. The potentials have no explicit long-range electrostatics. PET-MAD's energies favour large dipoles more than r²SCAN's do, so it probably exaggerates differences between layers. The slab's free faces can set its gap. The melt's height is fixed by an assumed volume for each oxide, which the added thickness mostly repeats.", "caution": "Some of these results are doubtful; see the notes after them.", "zero_of_the_shifts": "The blank only adds HfO₂ to HfO₂, which should shift nothing, yet its vacuum step lies 0.21 ± 0.05 V from that of the stack with no layer, for an unknown cause. So the zero of these shifts is unsure by about that much, and those from the blank were mostly more negative than the measured ones. This layer's mean shift is negative from the blank and positive from the stack with no layer, so the calculation doesn't show which way it moves a threshold.", "cells": 128, "threshold_shift_V": {"mean": -0.118, "standard_error": 0.064}, "added_thickness_angstrom": {"mean": 1.264, "standard_error": 0.023}, "slab_gap_r2SCAN_plus_HSE06_opening_eV": {"mean": 4.604, "standard_error": 0.056}, "energy_per_cation_from_crystalline_oxide_eV": {"mean": 0.205, "standard_error": 0.064}, "single_cells_shifts_V": [0.22, 0.09, -0.71, 0.37, -0.18, 0.28, -0.39, 0.63, -0.74, -0.03, -0.55, 0.43, 0.44, -0.77, -0.42, 0.59, -0.65, 0.08, 1.51, -0.86, 0.33, -0.47, -0.56, 0.38, 0.11, -0.39, -0.35, 0.03, -0.39, -0.43, 0.36, -0.41, -0.67, -0.43, -0.27, -0.2, 0.62, 0.51, -1.49, -0.46, -1.58, 0.48, -0.66, 0.03, -0.05, -0.62, -1.47, -0.33, 0.75, 1.43, -0.17, -1.51, 0.18, -0.33, 0.07, -0.59, -0.93, -0.01, -0.79, 0.16, 0.22, 0.3, -0.1, 0.37, -0.19, -0.73, 0.1, -0.33, 1.33, -0.74, -0.17, 0.03, 1.36, 0.52, -0.95, -0.38, 0.48, -1.39, 0.14, 0.32, 1.26, 0.37, 0.8, -0.75, -0.07, -1.16, -1.04, -0.59, 0.58, 0.5, 2.19, -1.11, 0.84, 0.74, -0.33, 0.83, -1.13, -0.28, -0.07, -0.53, 0.39, -0.84, 0.63, 0.12, -0.42, -0.83, -0.05, -0.36, -0.04, -0.73, -0.44, -0.69, -0.22, -0.3, 0.52, 0.67, -0.17, -0.69, -0.82, 0.44, -1.26, 0.35, 0.16, -0.4, -0.67, 2.35, -1.95, -0.35], "report": "Means over 128 cells, each ± its standard error. Learned potentials melted, quenched and relaxed them, and r²SCAN relaxed their middles further.\nThreshold shift from the blank: −0.12 ± 0.06 V. Single cells scatter by 0.72 V, with quartiles of −0.60, −0.17 and +0.36 V.\nThat is a dipole of −0.09 ± 0.05 D for each added cation, counted positive where the hafnia's side is positive.\nFrom the stack with no layer, the shift would be +0.10 ± 0.07 V. At this dose that zero came nearer the measurements, on the three elements that were compared. The two zeros give opposite signs here.\nFormal ionic charges on the same atoms, with no electronic screening, would give −0.26 ± 0.29 V from the blank.\nIn 4 of the cells, HSE06 at fixed atoms moves the shift by −0.00 ± 0.01 V. That isn't included.\nMeasured with Dy alone, in other stacks: about −0.25 V from a 1 nm cap, of which an unknown share reached the interface (Van Elshocht et al., Journal of Vacuum Science and Technology B 27, 209, 2009).\nNo measured shift was compared for In.\nDy: effective coordination number 5.1, with Dy–O bonds of 2.26 Å. Of its oxygens, 45% also bind Si and 66% Hf. Its depths have a standard deviation of 1.6 Å.\nIn: effective coordination number 4.5, with In–O bonds of 2.11 Å. Of its oxygens, 45% also bind Si and 65% Hf. Its depths have a standard deviation of 1.9 Å.\nAgainst the stack with no layer, Si–O–Si bridges change by −1.8 ± 0.2 a cell, and oxygens on just one Si by +3.7 ± 0.4. Against the blank, whose HfO₂ itself opens about two bridges, they change by −0.3 ± 0.2 and +0.6 ± 0.4.\nThickness added to the stack with no layer: +1.26 ± 0.02 Å. The melt was held 1.30 Å taller, by an assumed 35.8 Å³ for each added cation with its oxygen, so this thickness mostly repeats an input.\nGap of the whole slab: 4.60 ± 0.06 eV, against 5.13 in the blank. It is r²SCAN's mean of 3.54 eV, plus the 1.06 eV that HSE06 adds in 4 of the cells.\nIn r²SCAN the highest filled state lies 95% on O, with 31% in the two unmelted outer layers. In r²SCAN the lowest empty state lies 52% on O, 26% on In, 18% on Hf, with 16% in the two unmelted outer layers. A state's shares are as our DFT code divides it among the atoms, and another division would give other shares.\nEnergy to take in a cation from Dy₂O₃ (space group 206, relaxed in r²SCAN in VASP) and In₂O₃ (space group 206, relaxed in r²SCAN in VASP): +0.20 ± 0.06 eV. It includes what the fast quench leaves in the glass.\nThe learned potential is poor for open 4f shells, so it melted Y in place of Dy, and only the DFT relaxation tells the two apart. There Dy is trivalent, with its 4f electrons held in the core, so their levels are left out of the gap.\nThe blank's layer has as many cations as this one. What HSE06 adds to the blank is taken from a blank with eight. No cell was tested for whether bonds still join the silica to the hafnia.\nr²SCAN's root mean square force on the melted atoms was 0.16 eV/Å before it relaxed them. The largest force left in a cell has a median of 0.10 eV/Å, and is at most 1.49.", "notes_on_the_results": {"known_limit": "Where our DFT code holds a lanthanide's 4f shell in the core, it uses pslibrary's PAW files with an added f projector. That projector was set by agreement with VASP, so a repeat in VASP isn't wholly independent. "}, "run_times": ["melt and quench of 2 cells with the learned potential PET-MAD, 64 runs (154 atoms): 1,740 to 5,097 s each on 4 vCPUs (AMD EPYC, Intel Xeon).", "r²SCAN relaxation in our DFT code, 128 runs (154 atoms): 79 to 1,364 s each on 16 vCPUs (AMD EPYC, Intel Xeon).", "HSE06 single point in our DFT code, 4 runs (154 atoms): 399 to 471 s each on 16 vCPUs (AMD EPYC)."]}